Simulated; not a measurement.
{"formula": "CsTmCdTe3", "space_group": "Cmcm", "property": "relaxed structure and ground state", "method": {"name": "r²SCANh", "program": "our DFT code", "in_general": "The crystal is relaxed with density functional theory in our DFT code, a plane-wave PAW code, using r²SCANh, a hybrid of r²SCAN with a tenth of exact exchange, with spin. DFT starts from a learned potential's guess (PET-MAD or PET-OMat) where that lies near the starting structure, and from the starting structure too where the guess goes far. A few collinear magnetic orders are tried wherever a moment survives, and the relaxation keeps the starting symmetry unless such an order lowers it. All this is at 0 K, for perfectly ordered crystals, without zero-point energy, spin–orbit coupling, a Hubbard U or long-range dispersion forces. Here r²SCAN relaxes each crystal first and searches its magnetic orders. r²SCANh then relaxes it again on a coarser k-mesh, and its energy is corrected to the usual mesh by the change that r²SCAN shows between the two. That leaves an error of about 2 meV per atom in an insulator, and up to 20 in a metal. Where both functionals give a crystal no moments and a gap of over 0.15 eV, and r²SCAN shows that the coarser mesh displaces its structure, that is corrected in the same way.", "caveats": ["Tm's empty 4f level may really lie below the conduction band, and narrow the gap.", "Holding 4f in the core can leave false steps in formation energy against La and Lu, which keep it in the valence. We haven't measured them in r²SCANh. A frozen 4f shell overstates the lanthanides' contraction. In our r²SCAN tests against measured cells, insulators' volumes were typically 2% too large with Pr or Nd and 1 to 2% too small with Dy to Tm, against 0.5% too large with Y, La or Lu.", "Spin–orbit coupling, which is left out, may narrow this gap. In our tests on 257 tellurides, pooled over methods from PBE and r²SCAN to hybrids and G₀W₀, it took 0.2 eV off the gap in the median, and up to 0.6.", "Our PAW files hold the 4f electrons of Tm in the core, as those of a trivalent ion, so its 4f moments and levels are left out unless a method treats that shell by name."]}, "notes": ["Tm is calculated as trivalent, with its 4f electrons held in the core, so their moment and levels are left out. Its PAW file is pslibrary's, regenerated by Quantum ESPRESSO 7.5's atomic code with an added f projector that was set by agreement with VASP."], "structure": {"cell": {"a": 4.488, "b": 17.103, "c": 11.765}, "sites": [["Cs", "4c", 0, 0.2509, 0.25], ["Tm", "4a", 0, 0, 0], ["Cd", "4c", 0, 0.5397, 0.25], ["Te", "4c", 0, 0.9372, 0.25], ["Te", "8f", 0, 0.3801, 0.5443]], "relaxed_in": "r²SCANh", "starting_structure": "a measured one from the Crystallography Open Database", "before_relaxation": {"space_group": "Cmcm", "cell": {"a": 4.457, "b": 16.824, "c": 11.696}, "sites": [["Cs", "4c", 0, 0.2519, 0.25], ["Tm", "4a", 0, 0, 0], ["Cd", "4c", 0, 0.5409, 0.25], ["Te", "4c", 0, 0.9363, 0.25], ["Te", "8f", 0, 0.3774, 0.5439]]}}, "values": {"volume_Å3_per_atom": 37.62, "density_g_per_cm3": 5.86, "formation_energy_eV_per_atom": -1.333, "band_gap_eV": 2.43, "least_direct_gap_eV": 2.45, "magnetic_order_without_4f_moments": "none"}, "measured": ["Measured at an unlisted temperature: a = 4.457 Å, b = 16.824 Å and c = 11.696 Å (Liu et al., Inorganic Chemistry, 2008; COD 4304180). The relaxed volume is 3.0% larger. In the measured cell, the relaxed fractional coordinates put every atom within 0.05 Å of its measured place."], "notes_on_the_results": {"notes": ["Relaxed CsTmCdTe₃: space group Cmcm, 12 atoms in the primitive cell, 37.62 Å³ per atom, 5.86 g/cm³", "Neighbours: Cs has 8 Te (2 at 3.90, 4 at 3.99 and 2 at 4.11 Å). Tm has 6 Te (4 at 3.08 and 2 at 3.13 Å) [TmTe₆ octahedron, angles 86 to 94°]. Cd has 4 Te (2 at 2.78 and 2 at 2.85 Å) [CdTe₄ tetrahedron, angles 104 to 121°]. Te1 has 2 Cd at 2.85 Å, 2 Tm at 3.13 Å and 2 Cs at 3.90 Å. Te2 has 1 Cd at 2.78 Å, 2 Tm at 3.08 Å and 3 Cs (2 at 3.99 and 1 at 4.11 Å). The shortest Tm–Cd distance is 3.76 Å.", "Formation energy: −1.333 eV per atom, from bcc Cs (space group Im-3m), hcp Tm (space group P6_3/mmc, with weak ferromagnetic 5d moments in r²SCANh), hcp Cd (space group P6_3/mmc) and trigonal Te (space group P3_121).", "Holding 4f in the core can leave false steps in formation energy against La and Lu, which keep it in the valence. We haven't measured them in r²SCANh. A frozen 4f shell overstates the lanthanides' contraction. In our r²SCAN tests against measured cells, insulators' volumes were typically 2% too large with Pr or Nd and 1 to 2% too small with Dy to Tm, against 0.5% too large with Y, La or Lu. Tm's empty 4f level may really lie below the conduction band, and narrow the gap.", "Magnetism: no moments. Tm's 4f moment is left out, since its 4f electrons are held in the core.", "r²SCAN had relaxed the crystal to 37.72 Å³ per atom.", "Band gap (r²SCANh): 2.43 eV, indirect, from Γ to the zone-boundary point k = (0, 1, 0). The least direct gap is 2.45 eV, at Γ. Spin–orbit coupling, which is left out, may narrow this gap. In our tests on 257 tellurides, pooled over methods from PBE and r²SCAN to hybrids and G₀W₀, it took 0.2 eV off the gap in the median, and up to 0.6. On this structure r²SCAN's gap is 1.95 eV, and its least direct gap is 1.96 eV. Here k is in the reciprocal axes of the conventional cell."]}, "run_times": {"this_calculation": ["Our DFT code, r²SCAN single point, 3 runs (12 atoms): from 9 s (20 k-points) to 23 s (24 k-points, spin-polarised) on 4 vCPUs, summing to 51 s.", "Our DFT code, r²SCAN relaxation, 2 runs (12 atoms): 16 s (120 k-points, 2 steps) and 30 s (24 k-points, 7 steps) on 4 vCPUs.", "Our DFT code, r²SCANh relaxation (12 atoms, 20 k-points, 4 steps): 7.4 min on 16 vCPUs (Intel Xeon).", "Our DFT code, r²SCAN single point with band energies (12 atoms, 24 k-points, bands at 48 k-points): 14 s on 16 vCPUs (AMD EPYC).", "Our DFT code, r²SCAN single point with band energies (12 atoms, 24 k-points, bands at 8 k-points): 11 s on 4 vCPUs (AMD EPYC).", "Our DFT code, r²SCANh single point with band energies (12 atoms, 24 k-points, bands at 1 k-point): 1.9 min on 16 vCPUs (AMD EPYC).", "Together these used 2.7 vCPU-hours."]}}